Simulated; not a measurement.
{"formula": "PdAu2F6", "space_group": "P-1", "property": "Bader charges", "method": {"name": "r²SCAN+rVV10, with Bader's analysis of the density", "program": "our DFT code", "known_error": "In our tests on over 100 crystals, our DFT code's and VASP's mean charges of an element differed by 0.01 e in the median, and by about 0.3 e at most, in perchlorates, where our DFT code's match a calculation with all the electrons."}, "notes": ["A Bader charge is not an oxidation state: in a salt it's usually smaller, and in an alloy it also counts how the atoms share the space.", "Our own script averages the atoms' charges, and gives any maximum of the density on a bond between two like atoms of a non-metal or metalloid to those atoms.", "The values leave out spin–orbit coupling."], "caution": "The crystal's structure or ground state is in some doubt; see the notes after the results.", "values": {"mean_charges_e": {"Pd": 1.24, "Au": 1.12, "F": -0.58}, "mean_basin_volumes_Å3": {"Pd": 16.3, "Au": 18.2, "F": 12.2}}, "structure": {"cell": {"a": 4.407, "b": 4.638, "c": 6.352, "alpha": 75.46, "beta": 91.36, "gamma": 90.79}, "sites": [["Pd", "1a", 0, 0, 0], ["Au", "2i", 0.4215, 0.5895, 0.6621], ["F", "2i", 0.0682, 0.3106, 0.7228], ["F", "2i", 0.2401, 0.139, 0.379], ["F", "2i", 0.3252, 0.7474, 0.9416]], "relaxed_in": "r²SCAN+rVV10", "starting_structure": "a calculated one from the Alexandria database"}, "ground_state": {"method": "r²SCAN+rVV10", "program": "our DFT code", "energy_above_hull_meV_per_atom": 50, "magnetic_order": "none"}, "notes_on_the_results": {"notes": ["The remaining notes are on the crystal's structure and ground state.", "In r²SCAN+rVV10, a gap as narrow as this crystal's is often half the real one, or less."]}, "run_times": {"this_property": ["Our DFT code, r²SCAN+rVV10 single point with Bader charges (9 atoms, 288 k-points): 9 s on 16 vCPUs (AMD EPYC)."]}}